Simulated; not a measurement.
{"formula": "GdMoO4", "space_group": "I4_1/amd", "property": "magnetic ground state among collinear orders", "method": {"name": "r²SCAN+U (U = 2.7 eV on Mo)", "program": "dft", "known_error": "On oxides and halides with a U in our tests, it told rightly whether a magnet has a net moment or is an antiferromagnet in 158 of 184, missed measured ordered moments by 0.3 μB on average, and gave an order to 10 of 11 that really have none. Its competing phases and elements may have used one too. Put on one zero, their energies agreed within 0.13 meV per atom in nine of ten, but about one magnetic run in fifty ended in another state."}, "notes": ["The moments are spins alone, and a site's is that within a sphere whose radius is about 0.4 of its atom's shortest bond. That holds only a third to three quarters of a 4d or 5d ion's spin.", "The gap in r²SCAN+U may be too narrow, but a U on Mo or W can also open a gap in a crystal that is really a metal."], "caution": "Some of these results are doubtful; see the notes after them.", "values": {"magnetic_order": "antiferromagnetic", "kind_of_order_is_decided_in_this_method": true, "net_moment_μB_per_formula_unit": 0.0, "site_moments_μB": {"Gd": [6.87, -6.87], "Mo": [0.45, -0.45], "O": [0.03, -0.03]}, "list_of_orders": [{"order": "the ground state's order (spins opposed in half of the Mo–Mo pairs at 4.00 Å, all at 6.14 Å and all of the Gd–Mo pairs at 3.35 Å)", "energy_meV_per_magnetic_atom": -9.8}, {"order": "spins opposed in half of the Mo–Mo pairs at 4.00 Å, half at 6.14 Å and all of the Gd–Mo pairs at 3.35 Å", "energy_meV_per_magnetic_atom": -9.4}, {"order": "spins opposed in all of the Mo–Mo pairs at 4.00 Å, none at 6.14 Å and all of the Gd–Mo pairs at 3.35 Å", "energy_meV_per_magnetic_atom": -8.8}, {"order": "Gd opposed to Mo (spins opposed in none of the Mo–Mo pairs at 4.00 Å, none at 6.14 Å and all of the Gd–Mo pairs at 3.35 Å)", "energy_meV_per_magnetic_atom": -8.6}, {"order": "parallel spins", "energy_meV_per_magnetic_atom": 0}]}, "structure": {"origin_choice": 2, "cell": {"a": 7.276, "c": 6.691}, "sites": [["Gd", "4a", 0, 0.75, 0.125], ["Mo", "4b", 0, 0.25, 0.375], ["O", "16h", 0, 0.0654, 0.189]], "relaxed_in": "r²SCAN+U (U = 2.7 eV on Mo)", "starting_structure": "a guess, made by putting other elements into another crystal's structure, and relaxing or resizing it with learned potentials"}, "ground_state": {"method": "r²SCAN+U", "program": "dft", "energy_above_hull_meV_per_atom": 116}, "notes_on_the_results": {"notes": ["By their coarse meshes of k-points, the list's energies can be several meV off.", "Mo spins are opposed in half of the Mo–Mo pairs at 4.00 Å. Gd spins are opposed in half of the Gd–Gd pairs at 4.00 Å. The spins form (001) layers 1.7 Å apart, two up and two down.", "This is the lowest state found from 14 collinear starts. The list's distances and energies, per Gd or Mo atom, are from rougher runs with fewer k-points, on the structure relaxed from parallel spins. With the full k-points, and relaxed only where that promised a gain, this state lies 9.8 meV per Gd or Mo atom below parallel spins. Relaxing this order promised next to no gain, so its structure is the one to which the parallel start relaxed. The list leaves out further states, from −7.8 up.", "The electrons with a U may settle in several states, and this is the lowest that a search found in this cell."]}}